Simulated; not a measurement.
{"formula": "CuHgPO4", "space_group": "C2/m", "property": "Bader charges", "method": {"name": "r²SCAN, with Bader's analysis of the density", "program": "our DFT code", "known_error": "In our tests on over 100 crystals, our DFT code's and VASP's mean charges of an element differed by 0.01 e in the median, and by about 0.3 e at most, in perchlorates, where our DFT code's match a calculation with all the electrons."}, "notes": ["Sites are numbered by element in the order of the structure's list, and are given only where an element's atoms differ by 0.05 e or more.", "A Bader charge is not an oxidation state: in a salt it's usually smaller, and in an alloy it also counts how the atoms share the space.", "Our own script averages the atoms' charges, and gives any maximum of the density on a bond between two like atoms of a non-metal or metalloid to those atoms.", "The values leave out spin–orbit coupling.", "The remaining notes are on the crystal's structure and ground state.", "r²SCAN binds monovalent Cu in oxides too weakly against divalent Cu and the metal, by about 0.1 eV for each Cu atom in our test against measurement. So it makes Cu₂O unstable against CuO and Cu, though the real one is stable.", "r²SCAN can choose the wrong magnetic order, or give one to a crystal that really has none."], "caution": "The crystal's structure or ground state is in some doubt; see the notes after the results.", "structure": {"cell": {"a": 8.45, "b": 6.129, "c": 8.205, "beta": 114.79}, "sites": [["Cu", "4i", 0.1502, 0, 0.1711], ["Hg", "4i", 0.4438, 0, 0.6214], ["P", "4i", 0.2323, 0, 0.8429], ["O", "4i", 0.0336, 0, 0.7484], ["O", "4i", 0.2993, 0, 0.0478], ["O", "8j", 0.189, 0.3059, 0.2224]], "relaxed_in": "r²SCAN", "starting_structure": "a calculated one from the Alexandria database"}, "values": {"mean_charges_e": {"Cu": 1.23, "Hg": 0.69, "P": 3.86, "O": -1.45}, "charges_of_unlike_sites_e": {"O1": -1.48, "O2": -1.47, "O3": -1.42}, "mean_basin_volumes_Å3": {"Cu": 10.6, "Hg": 24.9, "P": 2.9, "O": 14.5}}, "ground_state": {"method": "r²SCAN", "program": "our DFT code", "energy_above_hull_meV_per_atom": 21, "magnetic_order": "antiferromagnetic"}, "notes_on_the_results": {"notes": ["The remaining notes are on the crystal's structure and ground state.", "Without a U, the gap in r²SCAN of a compound with moments on an open d shell can be several times too narrow."]}, "run_times": {"this_property": ["Our DFT code, r²SCAN single point with Bader charges (28 atoms, 96 k-points, spin-polarised): 1.9 min on 16 vCPUs (Intel Xeon)."]}}